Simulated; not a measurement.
{"formula": "Ca3Cu2Zn9", "space_group": "Immm", "property": "optical response and colour of a metal", "method": {"name": "r²SCAN", "program": "dft", "known_error": "In our tests on 21 metals, its reflectance near 633 nm missed the measured one by 4 percentage points in the median, but by 19 to 28 in copper, TiN and AuAl₂, and in an earlier test by 38 in VN."}, "notes": ["The spectrum is that of independent particles, without local fields or spin–orbit coupling. The free electrons' damping isn't calculated, but taken as 0.1 eV. The transitions between bands are smeared by 0.1 eV, and their lifetimes, which would smooth peaks and dips, are left out.", "A reflectance is a flat surface's at normal incidence, and the colour is that of its mirror reflection in daylight. They and ε are means over polarisations. The film is free-standing and has that mean ε, and the sunlight is AM1.5G. The sphere is far smaller than the wavelength, and a value for a range is a mean over photon energy.", "The lowest plasmon is taken as the first energy at which ε₁ rises through zero with an ε₂ under 2, or under 5 if that zero is sharp. The strongest peak of energy loss can lie far higher. Over 8 eV ε₁ often grazes zero, so the plasmon can be many eV wide, and another zero could have counted. Its energy hasn't been tested against measurement."], "values": {"unscreened_plasma_energy_of_free_electrons_eV": 4.9, "least_unscreened_plasma_energy_over_polarisations_eV": 4.44, "polarisation_of_plasmon_and_onset": "along a", "lowest_plasmon_eV": 11.73, "interband_onset_eV": null, "reflectance_percent": {"450 nm": 61, "550 nm": 72, "633 nm": 74, "650 nm": 75}, "permittivity_at_633_nm": {"ε1": -16, "ε2": 14}, "interband_ε2": {"0.5 eV": 107, "0.75 eV": 65, "1 eV": 44, "1.25 eV": 33, "1.5 eV": 24, "2 eV": 14, "3 eV": 7.8, "5 eV": 4.6}, "plasmonic_quality_−ε1/ε2_at_633_nm": 1.1, "colour_CIELAB": {"L*": 88, "a*": -1, "b*": 7, "C*": 7}, "sunlight_absorbed_by_an_opaque_piece_percent": 26, "daylight_through_a_10_nm_film_percent": 30, "width_of_hyperbolic_range_eV": 0.0, "absorption_of_a_small_sphere_in_water_um2_per_um3": {"400 to 700 nm": 20, "700 to 1350 nm": 3.2}, "mean_interband_ε2_from_800_to_2500_nm": 50}, "structure": {"cell": {"a": 4.288, "b": 9.095, "c": 12.673}, "sites": [["Ca", "2a", 0, 0, 0], ["Ca", "4i", 0, 0, 0.3043], ["Cu", "4h", 0, 0.2019, 0.5], ["Zn", "2d", 0.5, 0, 0.5], ["Zn", "8l", 0, 0.2828, 0.121], ["Zn", "8l", 0, 0.3533, 0.3334]], "relaxed_in": "r²SCAN", "starting_structure": "a calculated one from the Alexandria database"}, "ground_state": {"method": "r²SCAN", "program": "dft", "energy_above_hull_meV_per_atom": 27, "magnetic_order": "none"}, "notes_on_the_results": {"notes": ["The free electrons' plasma energy is 4.90 eV (5.4 along a, 4.4 along b and 4.8 along c). The plasmon is given for light polarised along a, where the crystal conducts best. With the transitions between bands, the lowest plasmon lies at 11.73 eV, where that polarisation's ε₁ rises through zero and ε₂, with the free electrons' part, is 0.72.", "For light polarised along a, the ε₂ of the transitions between bands is already over 1 at 0.3 eV, the lowest energy that is looked at, so no onset is given. A clear window, in which it stays under 1 just above the plasmon, is looked for only where the plasmon lies under 5 eV.", "At 633 nm, depending on the polarisation, it reflects 73% along a, 77% along b and 74% along c, a contrast of 4 points.", "The absorption of a small sphere of it in water has no strong, clear peak between 0.5 and 5 eV, but rises to 111 μm² per μm³ by 5 eV. The sphere's plasmon needs ε₁ near −3.5 and a small ε₂."]}, "run_times": {"this_property": ["r²SCAN single point with independent-particle optics (14 atoms, 288 k-points, 144-point k-mesh for the optics, 178 bands, k·p interpolation between the k-points): 2.6 min on 4 vCPUs (AMD EPYC)."]}}